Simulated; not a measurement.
{"formula": "BaSr2", "space_group": "Cmcm", "property": "magnetic ground state among collinear orders", "method": {"name": "r²SCAN", "program": "dft", "known_error": "On metals with no moment on V to Ni or in an f shell in our tests, it told rightly whether a magnet has a net moment or is an antiferromagnet in 4 of 7, gave moments to 7 of 18 that have no magnetic order, and made weak magnets' moments several times too large. Its competing phases and elements may have used any of our builds. Put on one zero, their energies agreed within 0.13 meV per atom in nine of ten, but about one magnetic run in fifty ended in another state."}, "notes": ["The moments are spins alone, and a site's is that within a sphere whose radius is about 0.4 of its atom's shortest bond.", "A label such as Sr1 counts that element's sites, in the structure's order."], "caution": "Some of these results are doubtful; see the notes after them.", "structure": {"cell": {"a": 4.402, "b": 22.85, "c": 7.121}, "sites": [["Ba", "4c", 0, 0.1103, 0.25], ["Sr", "4c", 0, 0.4441, 0.25], ["Sr", "4c", 0, 0.7787, 0.25]], "relaxed_in": "r²SCAN", "starting_structure": "a calculated one from the Alexandria database"}, "values": {"magnetic_order": "ferromagnetic", "kind_of_order_is_decided_in_this_method": true, "net_moment_μB_per_formula_unit": 0.1, "magnetisation_T": 0.006, "site_moments_μB": {"Sr1": -0.03, "Sr2": -0.05}, "spin_polarisation_at_fermi_level_percent": -3, "list_of_orders": [{"order": "parallel spins", "energy_meV_per_magnetic_atom": 0}, {"order": "parallel spins (0.3 μB on only half of the Ba)", "energy_meV_per_magnetic_atom": 25}, {"order": "spins opposed in 3/4 of the Ba–Ba pairs at 6.17 Å (0.2 μB on only half of the Ba)", "energy_meV_per_magnetic_atom": 42}]}, "ground_state": {"method": "r²SCAN", "program": "dft", "energy_above_hull_meV_per_atom": 0}, "notes_on_the_results": {"notes": ["By their coarse meshes of k-points, the list's energies can be several meV off.", "The polarisation is averaged over about 0.1 eV, and is negative since it favours the minority spin.", "The crystal's relaxation moved far from the starting structure.", "DFT often gives a metal weak moments that the real one lacks, so this one's may not be real.", "This is the lowest state found from ten collinear starts. The list's distances and energies, per Sr, are from rougher runs with fewer k-points, on the structure relaxed from parallel spins. With the two compared states relaxed and with the full k-points, the best other state lies 40 meV per Sr higher. The list leaves out further states, from +50 up.", "It isn't a half-metal: the minority spin has a gap of 0.07 eV, but the Fermi level lies 0.06 eV below it."]}}